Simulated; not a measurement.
{"formula": "Cs3Ba2CeO6", "space_group": "C2/m", "property": "magnetic ground state among collinear orders", "method": {"name": "r²SCAN", "program": "our DFT code", "known_error": "On oxides and halides that come out as metals without a U in our tests, it told rightly whether a magnet has a net moment or is an antiferromagnet in 25 of 44, and gave moments to 32 of 38 that have no magnetic order. Its competing phases and elements may have used any of our builds. Put on one zero, their energies agreed within 0.13 meV per atom in nine of ten, but about one magnetic run in fifty ended in another state."}, "notes": ["The moments are spins alone, and a site's is that within a sphere whose radius is about 0.4 of its atom's shortest bond.", "A label such as O1 counts that element's sites, in the structure's order.", "r²SCAN leaves the 4f electron of trivalent Ce at the Fermi level, which can make an insulator a metal. A partly filled 4f shell has several states in r²SCAN, and a calculation can end in one that is up to 0.1 eV per atom above the lowest.", "Without a U, r²SCAN can turn an insulating oxide or halide with moments into a metal.", "r²SCAN can give a metal moments that are too large, or that the real one lacks, and can choose the wrong order."], "caution": "Some of these results are doubtful; see the notes after them.", "structure": {"cell": {"a": 6.738, "b": 11.575, "c": 7.198, "beta": 108.5}, "sites": [["Cs", "2a", 0, 0, 0], ["Cs", "4g", 0, 0.3336, 0], ["Ba", "4h", 0, 0.1657, 0.5], ["Ce", "2d", 0, 0.5, 0.5], ["O", "4i", 0.2733, 0, 0.6844], ["O", "8j", 0.2018, 0.358, 0.6788]], "relaxed_in": "r²SCAN", "starting_structure": "a calculated one from the Alexandria database"}, "values": {"magnetic_order": "ferromagnetic", "kind_of_order_is_decided_in_this_method": false, "net_moment_μB_per_formula_unit": 1.0, "magnetisation_T": 0.044, "site_moments_μB": {"O1": 0.15, "O2": 0.17}, "spin_polarisation_at_fermi_level_percent": -100, "whole_band_gap_of_the_insulating_spin_eV": 2.85, "list_of_orders": [{"order": "parallel spins", "energy_meV_per_magnetic_atom": 0}, {"order": "no moments", "energy_meV_per_magnetic_atom": 8.1}]}, "ground_state": {"method": "r²SCAN", "program": "our DFT code", "energy_above_hull_meV_per_atom": 47}, "repeats": [{"of": "relaxation and ground state", "report": ["VASP relaxed Cs₃Ba₂CeO₆ again in r²SCAN, from our DFT code's structure but with its own starting spins, with VASP's own PAW files and energies of the elements. Our DFT code's values are in brackets.", "It has space group C2/m, with a = 6.730 Å (6.738 Å), b = 11.562 Å (11.575 Å), c = 7.183 Å (7.198 Å), β = 108.51° (108.50°), and no atom shifted by more than 0.005 Å within the cell.", "Formation energy: −2.346 eV per atom (−2.340).", "Volume: 22.09 Å³ per atom (22.18).", "Net moment: 1.00 μB per formula unit (1.00).", "Largest site moment: 0.17 μB (0.17).", "Magnetism: undecided, since a rougher run with opposed spins, which are slight within the atomic spheres, ended near or below parallel spins and wasn't followed up. The results here are for the lowest of the other states, which is ferromagnetic, with a net moment of 1.00 μB per formula unit (μ₀M = 0.044 T). The moments within atomic spheres, whose radii are about 0.4 of each atom's shortest bond and so grow with it, are O1 0.16, O2 0.17 μB.", "No state is clearly lower than this one, of those found from 27 collinear starts. On the structure relaxed from parallel spins, rougher runs with fewer k-points give the states these energies in meV per O: parallel, 0; no moments, +10.4. With the full k-points, and relaxed only where that promised a gain, the best other state lies 7.7 meV per O higher. One rougher run, whose opposed spins are slight within the atomic spheres, ended 3.0 meV per O above parallel spins, and isn't counted among the other states. So parallel spins may lead by less or not at all, and no lead is counted.", "VASP gave no result for the bands, so that hasn't been repeated."], "run_times": {"this_calculation": ["VASP, r²SCAN single point, 10 runs (12 atoms, light settings): from 11 min (60 k-points) to 80 min (60 k-points, spin-polarised) on 4 vCPUs, summing to 5.7 h.", "VASP, r²SCAN single point, 21 runs: from 6.8 min (12 atoms, 60 k-points, spin-polarised, light settings) to 2.4 h (24 atoms, 32 k-points, spin-polarised, light settings) on 16 vCPUs, summing to 13 h.", "The learned potential PET-OMat, finite-difference Hessian to precondition DFT's relaxation (12 atoms): 10 s on 4 vCPUs (AMD EPYC).", "VASP, r²SCAN relaxation (12 atoms, 84 k-points, spin-polarised, 7 steps): 56 min on 16 vCPUs (AMD EPYC).", "VASP, r²SCAN single point with band energies, 2 runs (12 atoms, 180 k-points, bands at 241 k-points, spin-polarised): 91 min to 1.8 h each on 16 vCPUs (AMD EPYC).", "Together these used 305 vCPU-hours."]}}], "notes_on_the_results": {"notes": ["By their coarse meshes of k-points, the list's energies can be several meV off.", "The polarisation is averaged over about 0.1 eV, and is negative since it favours the minority spin.", "The magnetic order is undecided, since a rougher run with opposed spins, which are slight within the atomic spheres, ended near or below parallel spins and wasn't followed up. The values are for the lowest of the other states.", "No state is clearly lower than this one, of those found from 27 collinear starts. The list's distances and energies, per O, are from rougher runs with fewer k-points, on the structure relaxed from parallel spins. With the full k-points, and relaxed only where that promised a gain, the best other state lies 7.8 meV per O higher. One rougher run, whose opposed spins are slight within the atomic spheres, ended 2.7 meV per O above parallel spins, and isn't counted among the other states. So parallel spins may lead by less or not at all.", "The ground state's Fermi level lies about 0.2 eV below a gap of about 2.5 eV, with 1 hole between them for every 12 atoms. It is a half-metal, with its gap in the majority spin."]}}